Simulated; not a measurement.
{"property": "capture of carriers at a defect's level", "host": "α-Al₂O₃", "formula": "Al2O3", "space_group": "R-3c", "defect": "F on a site of O next to an interstitial H", "symbol": "F_O–H_i", "level": "(-1/-2)", "series": ["Capture at the levels of F_O–H_i in α-Al₂O₃", "Capture at the (-1/-2) level of F_O in α-Al₂O₃, alone and with a neighbouring defect", "Capture at the (-1/-2) level of H_i in α-Al₂O₃, alone and with a neighbouring defect"], "method": "Every value is calculated by DFT, and not measured, in our plane-wave PAW DFT code. Each is under its method's name: the screened hybrid HSE06; DD-r²SCAN, which is r²SCAN with a share of 1/ε∞ = 0.322 of unscreened exact exchange; the middle-range hybrid HISS; or plain r²SCAN, whose gap is too narrow. The cell has 190 sites, on r²SCAN's lattice, with one mean-value k-point and smooth cutoffs centred on 510 eV (HSE06 and HISS) and 570 eV (DD-r²SCAN and r²SCAN). Each charge's start came from a search of many sites, shapes and spins in r²SCAN and HSE06, on an earlier build. HSE06 relaxed those starts. To find two states that a downhill path joins, one charge's structure is then given the other charge and relaxed. Each method relaxed both states at those spins, and followed each along the line through the minima, with closed shells kept unpolarised. Lower electronic states were searched for at both minima's structures, and not at the other points. The points take a looser SCF tolerance than the default, which moved a test's energy by under 0.2 meV. Where the carrier leaves its orbital on the defect, the difference of the two curves is extended as a straight line. Levels have Kumagai and Oba's correction (Phys. Rev. B 89, 195205), and count from that method's own band edges. The ions beyond the cell are added, as a second vibration that a point charge displaces, to the relaxation energies, Huang–Rhys factors, light, barriers and cross-sections. Cross-sections follow Alkauskas, Yan and Van de Walle (Phys. Rev. B 90, 075202), on each method's anharmonic curves. All take HSE06's electron–phonon coupling with the bands within 26 meV of the edge, uncorrected for the cell's charge, and a point charge's Sommerfeld factor at HSE06's harmonic mean mass. That analysis is by our own code. There is no spin–orbit coupling, dispersion term, vibrational entropy or narrowing of the gap by vibrations.", "lab_check": {"result": "This kind missed most of the marks that were set before it was compared with measurements. Only its levels passed. The figures are HSE06's, mostly for Si, Ge and GaN, and no gate oxide or silicon nitride was checked.", "levels": "Passed in HSE06 and DD-r²SCAN, and missed in the other two. 55 of 57 were found, and missed by 0.13 eV on average (10% of the gap), and by up to 0.67. DD-r²SCAN's missed by 0.13, HISS's by 0.18 and r²SCAN's by 0.28. Differences within a host missed by 0.14 eV, which is 90% of their mean size, though those over 0.2 eV had the right sign in 93% of pairs. The only three in oxides (Ga₂O₃ and ZnO) were all about 0.4 eV too shallow (34 to 71% of their depth). HSE06's gaps of GaN and AlN are 8% too narrow, and the other hybrids' 5 to 16% too wide. Oxides' gaps may be further off.", "relaxation_energies": "Missed. 20 were too large by 0.17 eV on average (53% of the measured mean), as an offset and not a factor, and the other hybrids' were larger still. In GaN about 0.07 eV of that comes from how the measured ones are defined. Changes within a host were good to 28%, and those over 0.1 eV had the right sign in 96% of pairs. Ten phonon energies were 37% too low, largely as they leave out the ions beyond the cell.", "light": "Missed. All 16 energies were too low, by 0.45 eV on average (17%; DD-r²SCAN's missed by 12% and HISS's by 11%) and by up to 1.3 in ZnO, though changes over 0.2 eV within a host all had the right sign. Ten widths in GaN were within 11% on average, but their order was unreliable.", "cross_sections": "Missed badly. 30 of 44 got a value. The 16 that release under three times their relaxation energy were off by a median factor of 10, and by up to 10⁵. The other 14 were off by a median factor of about 6,000, and by up to 10¹⁰ or more, nearly all too low, as were all 7 at attractive centres.", "barriers": "Missed. The cross-sections' own had a value for only 11, which missed by 0.02 eV on average, or as much as their size. Of the 16 classical barriers on the curves, 8 were under 0.1 eV, and the rest were 0.12 to 2.3 eV. So a high barrier or a small cross-section here doesn't show that the real capture is slow."}, "known_error": "A random sample, of 69 levels of 25 defects, was repeated in HSE06 in a cell about twice as large, at one k-point. In gaps over 2 eV the levels moved by 0.3% of the gap on average, the relaxation energies by 1.5% of their mean and the barriers by 5% of theirs. In narrower gaps those were 1.3%, 7% and 27%, the last mostly in a few cases. Cross-sections typically moved under twofold, but at worst by over 10⁵ (in Ge). By the later, fuller set of those repeats, about one in nine distances between the minima, and one in seven Huang–Rhys factors, moved by 10% or more. Searching 26 crossings in all coordinates changed their barriers by about 20% of their mean, and lowered 5 by over 0.1 eV. In a small cell, VASP's HSE06 repeated 172 sums of the two relaxation energies to 0.3% of their mean in the wider gaps, and to 0.5% in the narrower. In one more it ended in another electronic state, and was 55% higher. A barrier that rests on an extended curve is rough. Searching 61 defects again, with three times the random moves, found a lower state at 7 of their 183 stable charges (4%).", "definitions": "Q is the mass-weighted distance along the straight line from the higher charge's minimum (x = 0) to the lower's (x = 1). A charge's relaxation energy is its energy at the other's structure above its own minimum. Its phonon energy is from the cell's curvature along Q about that minimum, and its Huang–Rhys factor counts the phonons in its relaxation. A barrier on the curves is the least classical energy at which the two states meet, with the carrier at its band's edge. Tunnelling or a crossing off the line can make a real activation energy far lower, and a repulsive centre's field adds to it. Marcus's is (released − λ)²/4λ, for the mean relaxation energy λ, where the two are within twofold. A capture is inverted if it releases more than the final charge's relaxation energy. Light's energies are vertical ones, between the level and that band's edge. They're given where they lie in the gap and both charges keep the carrier on the defect, and don't show that it glows. A width is at half height, for a Gaussian. It takes one vibration along the line for all those in the cell, and so is narrower than they would give wherever soft and stiff ones both take part. A cross-section is for direct capture by many phonons alone, into one final structure, and is the coefficient over √(3kT/m), with the density-of-states mass. It leaves out capture through excited or hydrogen-like states, other vibrations, Auger capture and light, so a real one can be far larger. The carrier is taken to be in its band, though many oxides trap holes by themselves. A host's atom between the sites, with an empty site beside it, has sometimes just swung aside by about 1 Å, with its bonds whole. A small v is a vacancy.", "notes_with_values_in_HSE06_unless_they_name_another_method": ["Some of these results are doubtful; see the notes after them."], "band_gap_eV": {"HSE06": 8.11, "DD-r²SCAN": 10.15, "HISS": 9.45, "r²SCAN": 7.15}, "level_above_valence_band_eV": {"HSE06": 7.12, "DD-r²SCAN": 8.35, "HISS": 7.88, "r²SCAN": 6.45}, "distance_between_the_minima_u½Å": {"HSE06": 3.32, "DD-r²SCAN": 3.39, "HISS": 3.43, "r²SCAN": 3.17}, "longest_move_of_an_atom_Å": {"HSE06": 0.45, "DD-r²SCAN": 0.46, "HISS": 0.47, "r²SCAN": 0.43}, "part_of_each_relaxation_energy_from_ions_beyond_the_cell_eV": 0.39, "states": [{"charge": -1, "net_spin_μB": 1, "structure_in_HSE06": "One F lies 0.89 Å from a 4-fold site of O, with 2 Al at 1.74 to 1.94 Å and 1 H at 2.14 Å. One H lies between the sites, with 2 Al at 1.62 to 1.86 Å. Those two atoms are 2.14 Å apart.", "relaxation_energy_eV": {"HSE06": 2.17, "DD-r²SCAN": 2.28, "HISS": 2.31, "r²SCAN": 2.13}, "phonon_energy_meV": {"HSE06": 36, "DD-r²SCAN": 36, "HISS": 36, "r²SCAN": 36}, "Huang_Rhys_factor": {"HSE06": 54.0, "DD-r²SCAN": 56.0, "HISS": 57.0, "r²SCAN": 52.0}}, {"charge": -2, "net_spin_μB": 0, "structure_in_HSE06": "One F lies between the sites, with 2 Al at 1.71 to 1.83 Å and 1 O at 2.22 Å. One H lies between the sites, with 2 Al at 1.54 to 1.62 Å. A 4-fold site of O is empty, 1.09 Å from the F and 1.82 Å from the H. Those two atoms are 2.39 Å apart. Of the host's other atoms, these have drawn together: Al–Al from 3.50 to 2.81 Å. Of the host's other atoms, these have drawn apart: O–Al from 1.97 to 2.59 Å and O–Al from 1.97 to 2.71 Å.", "relaxation_is_a_rough_one_from_an_extended_curve_in": "r²SCAN", "relaxation_energy_eV": {"HSE06": 1.95, "DD-r²SCAN": 2.21, "HISS": 2.27, "r²SCAN": 1.94}, "phonon_energy_meV": {"HSE06": 42, "DD-r²SCAN": 42, "HISS": 43, "r²SCAN": 43}, "Huang_Rhys_factor": {"HSE06": 41.0, "DD-r²SCAN": 47.0, "HISS": 47.0, "r²SCAN": 40.0}}], "electron_capture": {"reaction": "F_O–H_i(-1) + e⁻ → F_O–H_i(-2)", "centre": "repulsive", "energy_released_eV": {"HSE06": 0.99, "DD-r²SCAN": 1.8, "HISS": 1.57, "r²SCAN": 0.7}, "barrier_on_the_curves_eV": {"DD-r²SCAN": 0.03, "HISS": 0.07}, "Marcus's_barrier_eV": {"HSE06": 0.14, "DD-r²SCAN": 0.02, "HISS": 0.06, "r²SCAN": 0.22}, "absorbed_light_that_frees_the_carrier_eV": {"HSE06": 3.16, "DD-r²SCAN": 4.07, "HISS": 3.88, "r²SCAN": 2.84}, "direct_multiphonon_cross_section_at_300_K_cm²": {"HSE06": 4.4e-18, "DD-r²SCAN": 5.4e-16, "HISS": 1.2e-16, "r²SCAN": 2.6e-19}, "its_range_among_the_hybrids_in_decades": 2.1, "in_HSE06": {"coupling_eV_per_u½Å": 0.1, "coupling_taken_at": "F_O–H_i(-2)", "Sommerfeld_factor_at_300_K": 0.011, "coefficient_at_300_K_cm³_per_s": 8.3e-11, "cross_section_cm²": {"150 K": 1.6e-19, "450 K": 2.5e-17}, "its_activation_energy_near_300_K_eV": 0.12}}, "hole_capture": {"reaction": "F_O–H_i(-2) + h⁺ → F_O–H_i(-1)", "centre": "attractive", "energy_released_eV": {"HSE06": 7.12, "DD-r²SCAN": 8.35, "HISS": 7.88, "r²SCAN": 6.45}, "barrier_rests_on_an_extended_curve_in": "r²SCAN", "barrier_on_the_curves_eV": {"HSE06": "over 2.5", "DD-r²SCAN": "over 2.5", "HISS": "over 2.5", "r²SCAN": "over 2.5"}, "Marcus's_barrier_eV": {"HSE06": "over 2.5", "DD-r²SCAN": "over 2.5", "HISS": "over 2.5", "r²SCAN": 2.39}, "emitted_light_eV": {"HSE06": 4.96, "DD-r²SCAN": 6.08, "HISS": 5.57, "r²SCAN": 4.31}, "its_width_at_0_K_eV": {"HSE06": 0.77, "DD-r²SCAN": 0.78, "HISS": 0.79, "r²SCAN": 0.77}, "doubts_on_the_cross_section": "In HSE06 the capture releases over three times its relaxation energy, where one vibration gives far too little, and other routes usually take over. The coupling along the line is very weak, as it is where symmetry forbids it, so other vibrations, or a band just past the edge, may carry the capture. An attractive centre often captures much faster through its hydrogen-like states.", "direct_multiphonon_cross_section_at_300_K_cm²": {"HSE06": "under 1e-24", "DD-r²SCAN": "under 1e-24", "HISS": "under 1e-24", "r²SCAN": "under 1e-24"}, "in_HSE06": {"coupling_eV_per_u½Å": 0.0008, "coupling_taken_at": "F_O–H_i(-1)", "Sommerfeld_factor_at_300_K": 31.0}}, "agreement_between_methods": {"the_level_lies": {"in the gap's upper half": "HSE06, DD-r²SCAN, HISS and r²SCAN"}, "the_lower_barrier_on_the_curves_is": {"the electron's": "HSE06, DD-r²SCAN, HISS and r²SCAN"}, "the_electron's_capture_is": {"not inverted": "HSE06, DD-r²SCAN, HISS and r²SCAN"}, "the_hole's_capture_is": {"inverted": "HSE06, DD-r²SCAN, HISS and r²SCAN"}, "range_of_λ_among_the_hybrids_as_percent_of_its_mean": 10}, "atoms_in_HSE06": {"orbital_that_takes_the_carrier": "By Löwdin's projections at x = 0.5 and one k-point, which can make like atoms differ, it has 22% on Al5 (mostly p), 18% on Al4 (mostly p), 14% on Al1 (mostly p), 8% on O9 (mostly p), 5% on H1 (mostly s) and 5% on F1 (mostly p), and 2% on the half of the atoms that is furthest from the defect.", "bonds_and_near_distances_that_change_most_Å_from_-1_to_-2": ["O10–Al1 2.151 → 2.709", "O5–Al1 2.266 → 2.592", "Al1–O8 2.043 → 2.316", "Al3–H1 1.857 → 1.623", "O4–Al1 1.887 → 1.991", "Al1–F1 1.936 → 1.834"], "columns": "atom | place at x = 0, in Å from the defect's middle | move to x = 1, in Å | moments at x = 0 and 1, in μB", "nearest_atoms": ["F1 | -0.04 -0.80 -0.71 | 0.22 -0.11 0.03 | 0.09 0.00", "H1 | 0.04 0.80 0.71 | 0.17 -0.01 0.28 | 0.04 0.00", "Al1 | 0.28 1.10 -0.87 | -0.25 -0.19 0.33 | 0.06 0.00", "Al2 | 0.45 -1.77 0.66 | 0.06 -0.07 0.06 | 0.02 0.00", "Al3 | 0.30 1.06 2.53 | 0.01 0.00 0.06 | 0.02 0.00", "O1 | -1.48 1.27 2.01 | -0.03 0.01 0.00 | 0.02 0.00", "O2 | 1.17 -0.50 1.96 | 0.07 -0.08 0.06 | 0.01 0.00", "O3 | -0.46 2.72 -0.28 | 0.00 -0.05 0.04 | 0.01 0.00", "O4 | 2.08 0.98 -0.29 | -0.07 -0.04 0.02 | 0.01 0.00", "O5 | 1.16 -0.15 -2.54 | 0.01 -0.02 -0.06 | 0.00 0.00", "Al4 | -2.12 -0.25 -1.55 | 0.03 0.11 0.01 | 0.17 0.00", "O6 | 2.11 -1.59 -0.20 | 0.09 -0.06 0.06 | 0.00 0.00", "O7 | -1.36 -1.76 -2.44 | 0.02 0.02 0.02 | 0.01 0.00", "Al5 | -2.10 -0.22 1.06 | 0.04 0.03 -0.09 | 0.22 0.00", "O8 | -1.11 1.09 -2.36 | -0.06 0.04 -0.14 | 0.03 0.00", "O9 | -2.91 1.08 -0.23 | -0.12 0.05 0.02 | 0.10 0.00", "O10 | 1.07 2.38 -2.41 | 0.02 0.06 -0.10 | 0.00 0.00"]}, "curves_in_HSE06": {"columns": "x | Q in u½Å | the cell's energy in eV above its own minimum, of F_O–H_i(-1) | of F_O–H_i(-2). Brackets mark a point that the curve leaves out, as one charge's electrons are changing their state there or before it, and a dash one that wasn't obtained.", "points": ["-1.06 | -3.52 | 2.697 | –", "-0.84 | -2.78 | 1.464 | (3.315)", "-0.59 | -1.95 | 0.642 | (2.601)", "-0.29 | -0.97 | 0.144 | (2.080)", "0.00 | 0.00 | 0.000 | 1.559", "0.25 | 0.83 | 0.102 | 1.019", "0.50 | 1.66 | 0.418 | 0.503", "0.75 | 2.49 | 0.966 | 0.136", "1.00 | 3.32 | 1.772 | 0.000", "1.26 | 4.17 | 2.896 | 0.166", "1.49 | 4.93 | 4.141 | 0.618", "1.72 | 5.69 | 5.666 | 1.418", "1.95 | 6.47 | 7.466 | 2.620"]}, "host_crystal": {"primitive_cell_Å": ["-4.7596 0.0000 0.0000", "2.3798 -4.1219 0.0000", "-2.3798 1.3740 4.3321"], "supercell_matrix": [[-2, -3, -1], [0, 2, -1], [3, 0, -1]], "nearest_image_Å": 12.7, "means_over_directions_in_r²SCAN": {"optical_permittivity": 3.1, "static_permittivity": 10.1, "mean_longitudinal_optical_phonon_meV": 108}, "masses_of_one_band_and_valley_in_HSE06": {"electron": {"density_of_states": 0.38, "harmonic_mean": 0.38}, "hole": {"density_of_states": 2.1, "harmonic_mean": 0.9}}}, "notes_on_the_results": {"notes_with_values_in_HSE06_unless_they_name_another_method": ["This F_O–H_i(-1) lies 0.03 eV above the lowest that was found at that charge. The level between the two charges' lowest states is at 7.16 eV from the valence band's edge.", "F_O–H_i(-1) is never the lowest charge (a negative U), by at least 0.56 eV: 0 and -2 are equal at 7.72 eV from the valence band's edge.", "In F_O–H_i(-2), F has left its site."]}, "run_times": ["HSE06 relaxation and search for lower electronic states in our DFT code, 3 runs (191 atoms): 22 to 33 s each on one H100.", "HSE06 in our DFT code: both charges' relaxations, the points of both curves, and the searches for lower electronic states (191 atoms): 163 s on one H100.", "HSE06 relaxation of the perfect supercell, and band edges in the primitive cell, in our DFT code (190 atoms): 22 s on one H200.", "HSE06 electron–phonon couplings with the band edges in our DFT code (191 atoms): 107 s on one H100.", "DD-r²SCAN in our DFT code: both charges' relaxations, the points of both curves, and the searches for lower electronic states (191 atoms): 214 s on one H100.", "DD-r²SCAN relaxation of the perfect supercell, and band edges in the primitive cell, in our DFT code (190 atoms): 15 s on one H100.", "HISS in our DFT code: both charges' relaxations, the points of both curves, and the searches for lower electronic states (191 atoms): 199 s on one H100.", "HISS relaxation of the perfect supercell, and band edges in the primitive cell, in our DFT code (190 atoms): 28 s on one H200.", "r²SCAN in our DFT code: both charges' relaxations, the points of both curves, and the searches for lower electronic states (191 atoms): 792 s on 32 vCPUs (Intel Xeon 6975P-C).", "r²SCAN relaxation of the perfect supercell, and band edges in the primitive cell, in our DFT code (190 atoms): 20 s on 32 vCPUs (Intel Xeon)."]}